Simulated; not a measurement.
{"formula": "KIn5Br6", "space_group": "C2/m", "property": "Bader charges", "method": {"name": "r²SCAN+rVV10, with Bader's analysis of the density", "program": "our DFT code", "known_error": "In our tests on over 100 crystals, our DFT code's and VASP's mean charges of an element differed by 0.01 e in the median, and by about 0.3 e at most, in perchlorates, where our DFT code's match a calculation with all the electrons."}, "notes": ["A Bader charge is not an oxidation state: in a salt it's usually smaller, and in an alloy it also counts how the atoms share the space.", "Our own script averages the atoms' charges, and gives any maximum of the density on a bond between two like atoms of a non-metal or metalloid to those atoms.", "The remaining notes are on the crystal's structure and ground state.", "The gap of a halide in r²SCAN+rVV10 is typically 25 to 35% too narrow, by our tests."], "structure": {"cell": {"a": 8.04, "b": 13.86, "c": 8.029, "beta": 109.26}, "sites": [["K", "2a", 0, 0, 0], ["In", "2d", 0, 0.5, 0.5], ["In", "4g", 0, 0.3334, 0], ["In", "4h", 0, 0.1667, 0.5], ["Br", "4i", 0.2418, 0, 0.7455], ["Br", "8j", 0.2447, 0.1647, 0.244]], "relaxed_in": "r²SCAN+rVV10", "starting_structure": "a calculated one from the Alexandria database"}, "values": {"mean_charges_e": {"K": 0.83, "In": 0.72, "Br": -0.74}, "mean_basin_volumes_Å3": {"K": 21.4, "In": 31.7, "Br": 40.4}}, "ground_state": {"method": "r²SCAN+rVV10", "program": "our DFT code", "energy_above_hull_meV_per_atom": 65, "magnetic_order": "none"}, "run_times": {"this_property": ["Our DFT code, r²SCAN+rVV10 single point with Bader charges (12 atoms, 96 k-points): 20 s on 16 vCPUs (Intel Xeon)."]}}